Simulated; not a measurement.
{"formula": "Sc", "space_group": "R-3m", "property": "relaxed structure and formation energy", "method": {"name": "r²SCAN", "program": "dft", "known_error": "On elements in our tests, it missed measured volumes by 1.5% on average. Its competing phases and elements may have used any of our builds. Put on one zero, their energies agreed within 0.13 meV per atom in nine of ten, but about one magnetic run in fifty ended in another state."}, "notes": ["A learned potential took the relaxation's first steps, and DFT finished it. No distortion of lower symmetry was looked for, except any that an order of spins or orbitals brings, so the crystal may be unstable against one.", "The hull is built from a list of measured and predicted phases of these elements, in the same method. Most of those were relaxed by a learned potential and then loosely by DFT, which in a few left the potential's cell as it was.", "In our tests the cohesive energies of 22 transition metals missed by 0.4 eV per atom on average, and a compound carries its elements' errors in proportion.", "The states at the Fermi level are averaged over about 0.1 eV.", "A label such as Sc1 counts that element's sites, in the structure's order.", "r²SCAN can give a metal moments that are too large, or that the real one lacks, and can choose the wrong order."], "caution": "Some of these results are doubtful; see the notes after them.", "structure": {"cell": {"a": 3.279, "c": 24.117}, "sites": [["Sc", "3a", 0, 0, 0], ["Sc", "6c", 0, 0, 0.2224]], "relaxed_in": "r²SCAN", "before_relaxation": {"source": "a calculated one from the Open Quantum Materials Database", "space_group": "R-3m", "cell": {"a": 3.25, "c": 23.172}, "sites": [["Sc", "3a", 0, 0, 0], ["Sc", "6c", 0, 0, 0.2219]]}}, "values": {"formation_energy_eV_per_atom": 0.021, "energy_above_hull_meV_per_atom": 21, "cohesive_energy_eV_per_atom": 4.01, "band_gap_eV": 0.0, "states_at_fermi_level_per_eV_per_atom": 0.78, "unenhanced_sommerfeld_coefficient_mJ_per_K2_per_mol_of_atoms": 1.84, "density_g_per_cm3": 2.99, "volume_Å3_per_atom": 24.95, "magnetic_order": "antiferromagnetic", "kind_of_order_is_decided_in_this_method": true, "net_moment_μB_per_formula_unit": 0.0, "dimensions_of_bonding": 3, "is_polar": false, "nearest_neighbours_Å": {"Sc–Sc": 3.28}, "neighbours": {"Sc1": "12 Sc at 3.28 Å [cuboctahedron]", "Sc2": "12 Sc (9 at 3.28 and 3 at 3.29 Å) [anticuboctahedron]"}}, "measured": ["Measured on Sc (P63/mmc): Sommerfeld coefficient 10.7 mJ/(K²·mol of atoms) (low-temperature calorimetry).", "Measured on Sc (P63/mmc): Sommerfeld coefficient 10.8 mJ/(K²·mol of atoms) (low-temperature specific heat).", "Measured on Sc (α, hcp, P63/mmc): Sommerfeld coefficient 10.334 mJ/(K²·mol of atoms).", "Measured on Sc (phase not stated): band gap 0 eV (metallic, no gap).", "Measured on Sc (P63/mmc): band gap 0 eV (a metal, no gap).", "Measured on Sc (hcp, P63/mmc): cohesive energy 3.9 eV per atom.", "Measured on Sc (P63/mmc): cohesive energy 377.8 kJ/mol, or 3.916 eV per atom (enthalpy of atomisation).", "Measured on Sc (P63/mmc): cohesive energy 376 kJ/mol (sublimation enthalpy).", "Measured on Sc (hexagonal close packed, P63/mmc): density 2.989 g/cm³ (298 K).", "Measured on Sc (α, P63/mmc): density 2.99 g/cm³ (293 K).", "Measured on Sc (α, P63/mmc): density 2.989 g/cm³ (273 K).", "Measured on Sc (P63/mmc): volume 25.00 Å³/atom (diffraction)."], "notes_on_the_results": {"notes": ["The formation energy is relative to hcp Sc (ferromagnetic in r²SCAN, unlike the real metal; the moments lower that metal by about 40 meV per Sc atom).", "Another structure of this formula, a measured one (COD 9011704) in space group P6_3/mmc, lies 21 meV per atom below the crystal. That structure has a formation energy of 0.000 eV per atom and 25.0 Å³ per atom, and is listed with 2 atoms in its primitive cell. On its own mesh of k-points, that structure's gap is zero in r²SCAN.", "In its magnetic order, a distortion shifts atoms by up to 0.01 Å, which is averaged out in the structure that is given."]}, "run_times": {"relaxation_and_ground_state": ["The learned potential PET-MAD, first guess at the structure, which DFT may not use (3 atoms): 15 s on 4 vCPUs (AMD EPYC).", "r²SCAN single point, 9 runs: from 5 s (3 atoms, 512 k-points, light settings) to 37 s (6 atoms, 256 k-points, spin-polarised, light settings) on 4 vCPUs, summing to 2.0 min.", "r²SCAN single point, 4 runs (spin-polarised): from 5 s (12 atoms, 196 k-points, light settings) to 31 s (12 atoms, 800 k-points) on 16 vCPUs, summing to 67 s.", "r²SCAN relaxation (3 atoms, 578 k-points, spin-polarised, 4 steps): 18 s on 4 vCPUs (Intel Xeon).", "r²SCAN relaxation, 3 runs (spin-polarised, 4 steps): from 10 s (12 atoms, 121 k-points) to 39 s (6 atoms, 1,600 k-points) on 16 vCPUs (AMD EPYC), summing to 62 s.", "r²SCAN single point with band energies (12 atoms, 800 k-points, bands at 88 k-points, spin-polarised): 47 s on 16 vCPUs (Intel Xeon).", "Together these used 57 vCPU-minutes."]}}